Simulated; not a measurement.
{"formula": "BaCa4Se5", "space_group": "C2/m", "property": "electric field gradients and quadrupole couplings", "method": {"name": "r²SCAN+rVV10", "program": "dft", "known_error": "In our tests on 74 crystals, 83 quadrupole couplings of various elements lay typically 10% from the measured ones, and within 25% four times in five, though small ones can be far off."}, "notes": ["The gradients are for atoms at rest. Vzz is the tensor's principal value of largest size. A coupling is the size of eQVzz/h, for the isotope's tabulated quadrupole moment Q (Stone, IAEA, INDC(NDS)-0833, 2021). A site's number counts its element's sites in the structure's order.", "The remaining notes are on the crystal's structure and ground state.", "The gap in r²SCAN+rVV10 is typically 20 to 30% too narrow, by our tests."], "caution": "Some of these results are doubtful; see the notes after them.", "structure": {"cell": {"a": 14.204, "b": 4.271, "c": 10.528, "beta": 119.5}, "sites": [["Ba", "2a", 0, 0, 0], ["Ca", "4i", 0.2003, 0, 0.7922], ["Ca", "4i", 0.4026, 0, 0.5984], ["Se", "2c", 0, 0, 0.5], ["Se", "4i", 0.2058, 0, 0.3143], ["Se", "4i", 0.3904, 0, 0.1106]], "relaxed_in": "r²SCAN+rVV10", "starting_structure": "a calculated one from the Alexandria database"}, "values": {"sites": {"Ba": {"Vzz_1e21_V_per_m2": 3.87, "asymmetry": 0.43, "Vzz_axis": "along b", "isotope": "137Ba", "quadrupole_coupling_size_MHz": 22.1, "highest_NQR_line_MHz": 11.4}, "Ca1": {"Vzz_1e21_V_per_m2": 0.98, "asymmetry": 0.31, "isotope": "43Ca", "quadrupole_coupling_size_MHz": 0.962, "highest_NQR_line_MHz": 0.204}, "Ca2": {"Vzz_1e21_V_per_m2": -0.64, "asymmetry": 0.3, "isotope": "43Ca", "quadrupole_coupling_size_MHz": 0.628, "highest_NQR_line_MHz": 0.133}, "Se1": {"Vzz_1e21_V_per_m2": 0.41, "asymmetry": 0.98}, "Se2": {"Vzz_1e21_V_per_m2": -4.01, "asymmetry": 0.43}, "Se3": {"Vzz_1e21_V_per_m2": 4.55, "asymmetry": 0.28}}}, "ground_state": {"method": "r²SCAN+rVV10", "program": "dft", "energy_above_hull_meV_per_atom": 38, "magnetic_order": "none"}, "notes_on_the_results": {"notes": ["Where the asymmetry is near 1, Vzz's sign and axis say little."]}, "run_times": {"this_property": ["r²SCAN+rVV10 single point with electric field gradients (10 atoms, 144 k-points): 10 s on 16 vCPUs (AMD EPYC)."]}}